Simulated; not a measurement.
{"formula": "Mg4TiIn5", "space_group": "P4/mmm", "property": "relaxed structure and formation energy", "method": {"name": "r²SCAN", "program": "dft", "known_error": "On alloys and other crystals with few anions or none in our tests, it missed measured formation enthalpies by 0.05 eV per atom and volumes by 1.5% on average. Its competing phases and elements may have used any of our builds. Put on one zero, their energies agreed within 0.13 meV per atom in nine of ten, but about one magnetic run in fifty ended in another state."}, "notes": ["A learned potential took the relaxation's first steps, and DFT finished it. No distortion of lower symmetry was looked for, except any that an order of spins or orbitals brings, so the crystal may be unstable against one.", "The hull is built from a list of measured and predicted phases of these elements, in the same method. Most of those were relaxed by a learned potential and then loosely by DFT, which in a few left the potential's cell as it was.", "In our tests the cohesive energies of 22 transition metals missed by 0.4 eV per atom on average, and a compound carries its elements' errors in proportion.", "The states at the Fermi level are averaged over about 0.1 eV.", "A label such as Mg1 counts that element's sites, in the structure's order.", "The formation energy is relative to hcp Mg, ω-Ti (lower in r²SCAN than its usual form) and tetragonal In.", "Our list of phases has no other structure of this formula, so none was compared.", "r²SCAN can give a metal moments that are too large, or that the real one lacks, and can choose the wrong order."], "values": {"formation_energy_eV_per_atom": -0.135, "energy_above_hull_meV_per_atom": 39, "cohesive_energy_eV_per_atom": 2.49, "band_gap_eV": 0.0, "states_at_fermi_level_per_eV_per_atom": 0.45, "unenhanced_sommerfeld_coefficient_mJ_per_K2_per_mol_of_atoms": 1.07, "density_g_per_cm3": 5.46, "volume_Å3_per_atom": 21.86, "magnetic_order": "antiferromagnetic", "kind_of_order_is_decided_in_this_method": true, "net_moment_μB_per_formula_unit": 0.0, "dimensions_of_bonding": 3, "is_polar": false, "nearest_neighbours_Å": {"Ti–In": 3.03, "In–In": 3.15, "Mg–Mg": 3.15}, "neighbours": {"Mg1": "4 Mg at 3.15 Å and 8 In (4 at 3.15 and 4 at 3.17 Å) [cuboctahedron]", "Mg2": "4 Mg at 3.15 Å and 8 In at 3.16 Å [cuboctahedron]", "Ti": "8 In at 3.03 Å and 4 Ti at 3.15 Å [cuboctahedron]", "In1": "4 In at 3.15 Å and 8 Mg at 3.16 Å [cuboctahedron]", "In2": "4 Ti at 3.03 Å, 4 In at 3.15 Å and 4 Mg at 3.15 Å [cuboctahedron]", "In3": "4 In at 3.15 Å and 8 Mg (4 at 3.16 and 4 at 3.17 Å) [cuboctahedron]"}, "lowest_mixture_of_other_formulas": [{"formula": "Mg2In", "space_group": "P-62m", "share_of_atoms": 0.45, "formation_energy_eV_per_atom": -0.13, "structure_is_from": "the Materials Project"}, {"formula": "Ti2In5", "space_group": "P4/mbm", "share_of_atoms": 0.35, "formation_energy_eV_per_atom": -0.251, "structure_is_from": "the Materials Project"}, {"formula": "MgIn", "space_group": "P4/mmm", "share_of_atoms": 0.2, "formation_energy_eV_per_atom": -0.136, "structure_is_from": "the Materials Project"}], "energy_above_that_mixture_meV_per_atom": 39}, "structure": {"cell": {"a": 3.146, "c": 22.079}, "sites": [["Mg", "2g", 0, 0, 0.1943], ["Mg", "2g", 0, 0, 0.3986], ["Ti", "1a", 0, 0, 0], ["In", "1d", 0.5, 0.5, 0.5], ["In", "2h", 0.5, 0.5, 0.0933], ["In", "2h", 0.5, 0.5, 0.2967]], "relaxed_in": "r²SCAN", "before_relaxation": {"source": "a calculated one from the Alexandria database", "space_group": "P4/mmm", "cell": {"a": 3.181, "c": 22.05}, "sites": [["Mg", "2g", 0, 0, 0.1943], ["Mg", "2g", 0, 0, 0.3983], ["Ti", "1a", 0, 0, 0], ["In", "1d", 0.5, 0.5, 0.5], ["In", "2h", 0.5, 0.5, 0.0913], ["In", "2h", 0.5, 0.5, 0.2959]]}}, "run_times": {"relaxation_and_ground_state": ["The learned potential PET-MAD, first guess at the structure, which DFT may not use (10 atoms): 15 s on 4 vCPUs (AMD EPYC).", "r²SCAN single point, 7 runs (10 atoms): from 10 s (196 k-points, light settings) to 28 s (242 k-points, spin-polarised, light settings) on 4 vCPUs, summing to 2.3 min.", "r²SCAN single point, 12 runs (spin-polarised): from 8 s (20 atoms, 98 k-points, light settings) to 41 s (40 atoms, 128 k-points, light settings) on 16 vCPUs (AMD EPYC), summing to 3.7 min.", "r²SCAN relaxation, 6 runs (spin-polarised): from 15 s (10 atoms, 196 k-points, 4 steps) to 49 s (20 atoms, 256 k-points, 5 steps) on 16 vCPUs (AMD EPYC), summing to 2.5 min.", "r²SCAN single point with band energies (20 atoms, 256 k-points, bands at 121 k-points, spin-polarised): 61 s on 16 vCPUs (AMD EPYC).", "Together these used 2.1 vCPU-hours."]}}